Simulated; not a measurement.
{"formula": "PtS2", "space_group": "R-3m", "property": "electronic permittivity and Born charges", "method": {"name": "HSE06 perturbation theory, with the ions held, on the structure from r²SCAN+rVV10", "program": "dft", "known_error": "In our tests of HSE06 on 19 crystals without moments, the electronic permittivity was typically 2% from the measured one, and at worst 35% too low."}, "notes": ["The indices and the reflectance, at normal incidence, hold well below the gap and above the vibrations, and the polarisability is by Clausius and Mossotti's relation. A single permittivity is a mean over directions, and the single index and the reflectance follow from the mean electronic permittivity. The principal indices are listed lowest first, and the birefringence is their spread.", "Tensors have x along a and y in the plane of a and b, and a Born tensor is that of the atom at its site's listed position, with a row for each direction of the field.", "The structure's stability wasn't tested in HSE06.", "The values leave out spin–orbit coupling.", "The remaining notes are on the crystal's structure and ground state.", "The gap in r²SCAN+rVV10 is typically 20 to 30% too narrow, by our tests."], "caution": "Some of these results are doubtful; see the notes after them.", "structure": {"cell": {"a": 3.523, "c": 18.561}, "sites": [["Pt", "3a", 0, 0, 0], ["S", "6c", 0, 0, 0.4005]], "relaxed_in": "r²SCAN+rVV10", "starting_structure": "a calculated one from the Alexandria database"}, "values": {"electronic_permittivity": 8.79, "refractive_index": 2.96, "principal_refractive_indices": [1.928, 3.366, 3.366], "birefringence": 1.437, "reflectance_below_the_gap": 0.246, "electronic_polarisability_Å3_per_formula_unit": 11.5, "electronic_permittivity_tensor": [[11.3, 0, 0], [0, 11.3, 0], [0, 0, 3.72]], "born_charges_e": [{"site": "Pt", "mean": 1.96, "tensor": [[2.96, 0, 0], [0, 2.96, 0], [0, 0, -0.04]]}, {"site": "S", "mean": -0.98, "tensor": [[-1.48, 0, 0], [0, -1.48, 0], [0, 0, 0.02]]}]}, "ground_state": {"method": "r²SCAN+rVV10", "program": "dft", "energy_above_hull_meV_per_atom": 38, "magnetic_order": "none"}, "notes_on_the_results": {"notes": ["Where the gap without exact exchange is narrow or closed, as it is here, HSE06's electronic permittivity can be far off.", "The remaining notes are on the crystal's structure and ground state.", "The crystal lies 38 meV per atom above another structure of this formula, a measured one (COD 1541044) in space group P-3m1."]}, "run_times": {"this_property": ["HSE06 single point (3 atoms, 64 k-points): 5 s on 16 vCPUs (AMD EPYC).", "HSE06 DFPT permittivity and Born charges with their ground state, 2 runs (3 atoms): 59 s (64 k-points) and 3.7 min (256 k-points, 256-point k-mesh for the field's response in a reduced basis, 1,176-point k-mesh for the sum of the electric susceptibility, 48-point k-mesh for the exact exchange in that response) on 16 vCPUs (AMD EPYC).", "Together these used 76 vCPU-minutes."]}}